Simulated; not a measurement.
{"formula": "Rb2TeBr2Cl4", "space_group": "I4/m", "property": "spin–orbit splittings at the band edges", "method": {"name": "r²SCAN with spin–orbit coupling", "program": "dft", "known_error": "In our tests on 11 semiconductors with no atom heavier than tellurium, r²SCAN's split-off energies were typically 5% under the measured ones (in Carrier and Wei, arXiv:cond-mat/0403409), while its gaps are usually too narrow, and its spin splittings have had only one test against measurement (Sakano et al., arXiv:1205.3005)."}, "notes": ["The bands, and so the gap, were made self-consistent with spin–orbit coupling, with no atom moved.", "The crystal has an inversion, which with time reversal keeps every level twofold, so no band's spins are split.", "Coordinates of k are in the reciprocal axes of the conventional cell.", "The remaining notes are on the crystal's structure and ground state.", "The gap of a halide in r²SCAN+rVV10 is typically 25 to 35% too narrow, by our tests."], "structure": {"cell": {"a": 7.242, "c": 10.604}, "sites": [["Rb", "4d", 0, 0.5, 0.25], ["Te", "2a", 0, 0, 0], ["Br", "4e", 0, 0, 0.2557], ["Cl", "8h", 0.2106, 0.2818, 0]], "relaxed_in": "r²SCAN+rVV10", "starting_structure": "a calculated one, made by putting other elements into a structure from the Materials Project or the Crystallography Open Database and relaxing it with the learned potential PET-OMat"}, "values": {"r²SCAN_gap_without_the_coupling_eV": 2.41, "r²SCAN_gap_with_the_coupling_eV": 2.31, "valence_top_at": "zone-boundary point k = (0, 0, 1)", "conduction_bottom_at": "zone-boundary point k = (0.5, 0, 0.5)", "valence_spin_splitting_meV": 0, "valence_spin_splitting_coefficient_α_eV_Å": 0, "conduction_spin_splitting_meV": 0, "conduction_spin_splitting_coefficient_α_eV_Å": 0}, "ground_state": {"method": "r²SCAN+rVV10", "program": "dft", "energy_above_hull_meV_per_atom": 3, "magnetic_order": "none"}, "notes_on_the_results": {"notes": ["Without the coupling, the conduction edge at the zone-boundary point k = (0.5, 0, 0.5) has three levels within 1.16 eV. With it, the second pair of levels there lies 1.05 eV higher than the first, and the third 1.41 eV higher. The closest fit to one threefold level has a split-off energy of 620 meV. That doesn't count as a value, since levels so far apart may be unrelated, and fit by chance.", "Without the coupling, the valence edge isn't a threefold level that lies clear of the other bands, so it gets no split-off energy."]}, "run_times": {"this_property": ["r²SCAN single point, 2 runs (9 atoms): 10 s (5×5×5 k-mesh) and 14 s (4×4×4 k-mesh) on 4 vCPUs (Intel Xeon).", "r²SCAN single point with band energies, 2 runs (9 atoms, 4×4×4 k-mesh): 12 s (bands at 29 k-points) and 16 s (bands at 54 k-points) on 4 vCPUs (Intel Xeon).", "r²SCAN+SOC single point with band energies (9 atoms, 4×4×4 k-mesh, with a search for the band edges over many further k-points): 9 s on 16 vCPUs (AMD EPYC).", "Together these used 5.9 vCPU-minutes."]}}